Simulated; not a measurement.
{"material": "amorphous SiO₂/largely crystalline HfO₂ with an oxide layer of 75% Ag and 25% Ti", "family": "dipole layers between amorphous silica and largely crystalline hafnia", "design": {"dopant": "Ag", "codopant": "Ti", "share": 25}, "added_cations_1e14_per_cm2": {"Ag": 5.44, "Ti": 1.81}, "method": "Learned potentials made this structure. NEP89 quenched the two films, and PET-MAD relaxed them, and then, with every mass set to 25 u, melted the middle of the stack at 5000 K, held it at 3200 K for 4.5 ps, cooled it to 1400 K in 9 ps and then to 100 K, and relaxed it. r²SCAN at 500 eV (PAW, Γ point, dipole correction) then relaxed it for up to 12 steps, towards 0.12 eV/Å. Atoms tagged 0 stayed where the potentials put them, and those tagged 2 moved as one body. The undoped stacks' and crystalline oxides' values were calculated beforehand in the DFT code, with the same PAW files. A threshold shift is the vacuum step of a blank, which is the same stack with a layer of HfO₂, less this stack's.", "check_against_measurements": "This method missed its check: for six elements, differences between mean shifts were 0.32 V off, where 0.25 was allowed and predicting no change gives 0.44. That supports a large change's direction, and not its size. The other quantities are unchecked. No measured shift was compared for Ag. Measured with Ti alone, in other stacks: about +0.25 V for 1 nm of its oxide (Maeng et al., Applied Physics Letters 96, 082905, 2010).", "limits": "There is no silicon channel, gate metal or fixed charge, and the layer was put at the interface by hand. The potentials have no explicit long-range electrostatics. PET-MAD's energies favour large dipoles more than r²SCAN's do, so it probably exaggerates differences between layers. The slab's free faces can set its gap. The melt's height is fixed by an assumed volume for each oxide, which the added thickness mostly repeats.", "note": "This is one small glass. Its step scatters from glass to glass by 0.6 to 1.2 V, depending on the layer, so only the mean of many is a prediction. A state's shares are as the DFT code divides it among the atoms, and another division would give other shares.", "zero_of_the_shifts": "The blank only adds HfO₂ to HfO₂, which should shift nothing, yet its vacuum step lies 0.26 ± 0.05 V from that of the stack with no layer, for an unknown cause. So the zero of these shifts is unsure by about that much, and those from the blank were mostly more negative than the measured ones.", "threshold_shift_of_all_cells_V": {"mean": -0.882, "standard_error": 0.079, "cells": 122, "mean_from_the_stack_with_no_layer": -0.603}, "r2SCAN": {"vacuum_step_hafnia_less_silica_eV": -0.156, "slab_gap_eV": 2.014, "highest_filled_state_shares": {"O": 0.41, "Si": 0.0, "Hf": 0.03, "Ti": 0.0, "Ag": 0.55}, "lowest_empty_state_shares": {"O": 0.38, "Si": 0.01, "Hf": 0.05, "Ti": 0.06, "Ag": 0.5}, "threshold_shift_V": -1.437, "largest_force_left_eV_per_angstrom": 0.107, "dopants": {"Ag": {"effective_coordination_number": 2.64, "oxygen_bond_angstrom": 2.198, "share_of_its_oxygens_on_Si": 0.14, "share_of_its_oxygens_on_Hf": 0.71}, "Ti": {"effective_coordination_number": 4.68, "oxygen_bond_angstrom": 1.894, "share_of_its_oxygens_on_Si": 0.11, "share_of_its_oxygens_on_Hf": 0.67}}, "Si_O_Si_bridges": 47, "oxygens_on_one_Si": 2, "O_O_bonds": 0}, "structure_from_the_learned_potentials": {"cell_angstrom": [10.5, 10.5, 29.0], "elements": "O O O Si O O Si O O Si Si Si O O Si Si O Si O Si O Si Si Si O O Si O Si O O O Si Si O O Si O O Si O O Si O O O O O O O O O O Si O Si Si O O Si O O O O O O O O Si O O O O O O O Hf Hf Hf Hf Hf Hf O Hf O Hf O O O O Hf O Hf O O O Hf O O Hf O O O O O O Hf Hf O O O O Hf Hf O O O O O O O O O O Hf O O O O O Hf Hf Hf Hf O Hf O Hf O O O O O Hf O Ti O Ag Ag Ag O Ti Ag Ag Ag O O O O", "tags": "100100001000001110111101111100100010100001000010111100110001100001110101211222212111111212221122221122111111212121212111212221212211222212121221111111111111111", "positions_angstrom": [[1.25, 10.318, 12.901], [1.394, 6.51, 7.632], [8.62, 4.161, 5.375], [0.379, 6.572, 11.253], [8.257, 10.079, 8.914], [5.277, 7.773, 5.846], [3.845, 8.242, 6.414], [9.301, 0.424, 6.813], [5.401, 8.131, 10.431], [4.896, 7.31, 9.125], [1.675, 0.043, 9.0], [8.517, 4.153, 8.503], [9.757, 8.275, 7.546], [2.667, 0.768, 7.963], [8.42, 10.128, 10.538], [6.99, 2.38, 11.28], [5.637, 2.306, 12.18], [6.628, 7.547, 6.7], [4.117, 6.065, 9.893], [2.609, 0.127, 12.072], [4.033, 2.203, 10.105], [6.565, 7.825, 11.537], [4.367, 3.67, 6.417], [4.32, 8.207, 13.23], [9.946, 9.983, 11.077], [9.685, 5.641, 11.87], [8.217, 5.15, 11.371], [0.55, 7.842, 12.252], [2.022, 5.938, 6.25], [6.277, 7.185, 8.267], [7.776, 8.789, 11.167], [3.202, 4.806, 6.283], [3.911, 0.792, 6.953], [8.727, 9.536, 7.464], [6.521, 2.662, 9.74], [3.847, 7.892, 8.018], [10.495, 9.355, 12.49], [3.892, 2.138, 5.995], [4.679, 3.568, 8.007], [0.535, 7.675, 8.353], [0.061, 2.708, 6.544], [7.848, 3.641, 11.885], [7.195, 4.681, 6.045], [7.486, 8.92, 6.633], [1.434, 8.998, 8.596], [0.747, 5.16, 5.533], [9.433, 9.439, 13.694], [3.81, 9.864, 6.172], [0.008, 7.09, 9.773], [7.795, 0.974, 11.225], [5.93, 8.206, 12.97], [3.103, 1.634, 12.444], [7.202, 4.192, 7.583], [10.064, 4.243, 6.194], [7.082, 6.277, 11.683], [3.392, 5.719, 11.321], [5.148, 2.332, 8.935], [7.341, 6.294, 5.984], [0.371, 0.977, 8.799], [4.118, 2.629, 11.669], [2.275, 0.034, 10.494], [2.702, 7.331, 5.66], [9.688, 4.899, 7.646], [8.979, 2.593, 8.619], [5.714, 4.137, 5.567], [1.772, 5.747, 11.198], [3.796, 4.22, 11.817], [8.289, 5.033, 9.786], [9.943, 1.676, 7.668], [3.759, 6.797, 12.514], [5.21, 1.019, 7.949], [3.687, 9.499, 12.486], [9.969, 0.823, 23.625], [2.967, 7.388, 18.728], [8.56, 1.733, 17.524], [1.22, 3.216, 21.609], [2.972, 4.634, 22.091], [1.22, 1.971, 23.197], [8.225, 7.216, 23.2], [4.598, 2.905, 16.311], [6.472, 4.635, 22.09], [2.89, 0.613, 17.896], [8.593, 9.449, 17.755], [9.999, 0.461, 18.358], [10.251, 7.205, 19.06], [8.366, 3.268, 16.192], [6.481, 4.411, 20.0], [8.231, 8.465, 21.618], [7.832, 6.668, 18.481], [1.221, 5.744, 21.81], [9.972, 9.88, 22.103], [1.223, 8.466, 21.617], [8.076, 2.825, 19.568], [1.002, 1.674, 17.738], [9.975, 8.512, 23.58], [2.971, 8.514, 23.573], [8.221, 1.969, 23.195], [2.969, 3.266, 23.566], [6.409, 1.866, 19.726], [8.333, 8.365, 19.455], [9.97, 3.265, 23.571], [4.72, 0.496, 21.806], [9.936, 9.627, 19.979], [1.217, 9.721, 18.003], [6.531, 9.294, 19.834], [5.428, 6.717, 19.599], [4.611, 8.502, 19.467], [9.63, 5.48, 18.223], [4.723, 5.748, 21.802], [4.791, 1.492, 17.786], [6.468, 3.265, 23.561], [0.609, 4.266, 17.585], [2.969, 9.882, 22.099], [1.585, 2.97, 16.167], [2.976, 6.071, 23.619], [9.914, 1.85, 19.77], [8.223, 0.492, 21.811], [9.963, 4.462, 19.922], [10.166, 2.776, 15.307], [2.896, 1.343, 15.991], [2.97, 0.826, 23.622], [4.151, 9.362, 17.56], [1.219, 0.494, 21.812], [4.718, 3.222, 21.607], [6.47, 9.883, 22.099], [2.918, 3.25, 17.714], [6.472, 6.072, 23.618], [5.226, 4.123, 17.814], [8.227, 3.216, 21.609], [8.223, 5.745, 21.807], [4.605, 2.943, 19.456], [1.4, 3.2, 19.373], [4.719, 1.971, 23.191], [4.724, 7.218, 23.197], [9.972, 6.07, 23.623], [9.972, 4.631, 22.095], [8.966, 5.335, 16.026], [1.223, 7.217, 23.201], [2.08, 7.208, 16.156], [6.474, 8.514, 23.571], [2.97, 4.322, 20.024], [4.722, 8.47, 21.615], [6.468, 0.825, 23.619], [1.4, 8.343, 19.438], [2.997, 9.635, 20.015], [6.199, 5.613, 18.517], [8.01, 4.165, 18.008], [7.102, 6.463, 15.802], [2.796, 5.761, 14.584], [0.196, 6.511, 15.662], [3.158, 3.729, 15.109], [3.73, 7.74, 16.612], [9.845, 0.914, 14.47], [8.995, 8.98, 15.728], [6.588, 0.216, 17.824], [5.232, 6.692, 16.933], [2.886, 1.714, 19.662], [6.513, 2.982, 15.568], [4.114, 8.195, 14.803]]}, "structure_after_r2SCAN": {"cell_angstrom": [10.5, 10.5, 29.0], "elements": "O O O Si O O Si O O Si Si Si O O Si Si O Si O Si O Si Si Si O O Si O Si O O O Si Si O O Si O O Si O O Si O O O O O O O O O O Si O Si Si O O Si O O O O O O O O Si O O O O O O O Hf Hf Hf Hf Hf Hf O Hf O Hf O O O O Hf O Hf O O O Hf O O Hf O O O O O O Hf Hf O O O O Hf Hf O O O O O O O O O O Hf O O O O O Hf Hf Hf Hf O Hf O Hf O O O O O Hf O Ti O Ag Ag Ag O Ti Ag Ag Ag O O O O", "tags": "100100001000001110111101111100100010100001000010111100110001100001110101211222212111111212221122221122111111212121212111212221212211222212121221111111111111111", "positions_angstrom": [[1.256, 10.3, 12.885], [1.394, 6.51, 7.632], [8.62, 4.161, 5.375], [0.382, 6.567, 11.237], [8.257, 10.079, 8.914], [5.277, 7.773, 5.846], [3.845, 8.242, 6.414], [9.301, 0.424, 6.813], [5.394, 8.134, 10.426], [4.896, 7.31, 9.125], [1.675, 0.043, 9.0], [8.517, 4.153, 8.503], [9.757, 8.275, 7.546], [2.667, 0.768, 7.963], [8.427, 10.131, 10.54], [7.001, 2.389, 11.256], [5.65, 2.289, 12.142], [6.628, 7.547, 6.7], [4.121, 6.05, 9.855], [2.594, 0.152, 12.054], [4.037, 2.193, 10.096], [6.532, 7.842, 11.563], [4.367, 3.67, 6.417], [4.194, 8.222, 13.128], [9.962, 9.947, 11.025], [9.681, 5.644, 11.863], [8.211, 5.171, 11.364], [0.554, 7.838, 12.224], [2.022, 5.938, 6.25], [6.277, 7.185, 8.267], [7.714, 8.848, 11.212], [3.202, 4.806, 6.283], [3.911, 0.792, 6.953], [8.727, 9.536, 7.464], [6.532, 2.661, 9.716], [3.847, 7.892, 8.018], [10.502, 9.355, 12.467], [3.892, 2.138, 5.995], [4.679, 3.568, 8.007], [0.535, 7.675, 8.353], [0.061, 2.708, 6.544], [7.831, 3.664, 11.866], [7.195, 4.681, 6.045], [7.486, 8.92, 6.633], [1.434, 8.998, 8.596], [0.747, 5.16, 5.533], [9.359, 9.445, 13.582], [3.81, 9.864, 6.172], [-0.006, 7.082, 9.758], [7.846, 1.006, 11.213], [5.844, 8.163, 13.001], [3.114, 1.646, 12.444], [7.202, 4.192, 7.583], [10.064, 4.243, 6.194], [7.087, 6.306, 11.677], [3.376, 5.703, 11.28], [5.148, 2.332, 8.935], [7.341, 6.294, 5.984], [0.371, 0.977, 8.799], [4.127, 2.629, 11.657], [2.243, 0.095, 10.484], [2.702, 7.331, 5.66], [9.688, 4.899, 7.646], [8.979, 2.593, 8.619], [5.714, 4.137, 5.567], [1.755, 5.715, 11.139], [3.819, 4.219, 11.775], [8.282, 5.042, 9.777], [9.943, 1.676, 7.668], [3.712, 6.811, 12.418], [5.21, 1.019, 7.949], [3.72, 9.532, 12.307], [9.049, 0.914, 23.228], [2.033, 7.547, 18.19], [7.668, 1.885, 17.098], [0.299, 3.307, 21.212], [2.052, 4.724, 21.694], [0.299, 2.062, 22.8], [7.305, 7.306, 22.803], [3.687, 3.014, 15.915], [5.551, 4.725, 21.693], [1.979, 0.704, 17.496], [7.681, 9.596, 17.367], [9.087, 0.616, 17.957], [9.342, 7.34, 18.63], [7.46, 3.435, 15.794], [5.559, 4.51, 19.607], [7.311, 8.556, 21.221], [6.905, 6.808, 18.108], [0.301, 5.835, 21.413], [9.052, 9.97, 21.706], [0.303, 8.556, 21.22], [7.148, 2.961, 19.172], [0.103, 1.819, 17.334], [9.055, 8.603, 23.183], [2.051, 8.604, 23.176], [7.3, 2.059, 22.798], [2.049, 3.357, 23.168], [5.507, 1.97, 19.32], [7.432, 8.495, 19.059], [9.05, 3.355, 23.174], [3.8, 0.586, 21.41], [9.049, 9.741, 19.573], [0.292, 9.845, 17.582], [5.611, 9.403, 19.429], [4.458, 6.795, 19.233], [3.732, 8.596, 19.105], [8.702, 5.612, 17.821], [3.802, 5.839, 21.405], [3.859, 1.634, 17.393], [5.548, 3.356, 23.164], [-0.326, 4.397, 17.183], [2.049, 9.973, 21.702], [0.68, 3.102, 15.76], [2.056, 6.162, 23.222], [8.99, 1.969, 19.375], [7.303, 0.582, 21.414], [9.038, 4.581, 19.52], [9.253, 2.916, 14.885], [1.986, 1.458, 15.616], [2.05, 0.916, 23.224], [3.31, 9.51, 17.195], [0.298, 0.584, 21.415], [3.798, 3.312, 21.21], [5.55, 9.973, 21.702], [2.011, 3.483, 17.239], [5.552, 6.162, 23.221], [4.346, 4.218, 17.425], [7.306, 3.307, 21.212], [7.303, 5.835, 21.41], [3.716, 3.066, 19.061], [0.478, 3.346, 18.96], [3.799, 2.062, 22.794], [3.804, 7.308, 22.8], [9.051, 6.16, 23.226], [9.052, 4.722, 21.698], [8.124, 5.519, 15.662], [0.302, 7.307, 22.804], [1.317, 7.548, 15.455], [5.553, 8.604, 23.174], [2.052, 4.429, 19.618], [3.802, 8.561, 21.218], [5.548, 0.916, 23.222], [0.473, 8.483, 19.025], [2.082, 9.719, 19.609], [5.271, 5.74, 18.108], [7.078, 4.308, 17.599], [6.253, 6.785, 15.392], [1.976, 5.76, 14.59], [-0.602, 6.655, 15.252], [2.27, 3.742, 14.582], [2.891, 7.885, 16.298], [9.269, 0.987, 14.171], [8.402, 9.078, 15.45], [5.681, 0.351, 17.33], [4.337, 6.754, 16.638], [1.965, 1.85, 19.205], [5.614, 3.145, 15.178], [3.778, 8.315, 14.64]]}, "run_times": ["melt and quench of 2 cells with the learned potential PET-MAD, 64 runs (159 atoms): 2,038 to 5,096 s each on 4 vCPUs (AMD EPYC, Intel Xeon).", "r²SCAN relaxation, 122 runs (159 atoms): 91 to 1,051 s each on 16 vCPUs (AMD EPYC, Intel Xeon).", "HSE06 single point, 4 runs (159 atoms): 439 to 852 s each on 16 vCPUs (AMD EPYC, Intel Xeon)."]}